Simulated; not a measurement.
{"formula": "MgZn4S5", "space_group": "P3m1", "property": "point defect", "of": {"defect": "Zn on S's site", "site": ["S", "1b", "1/3", "2/3", 0.8233]}, "method": {"name": "r²SCAN supercell at one k-point, searched from several starting structures in PBEsol, corrected for its size, and set against HSE06's band edges", "program": "VASP 6.6.1, with our DFT code for the band edges and the permittivity, and pydefect 0.10.1 for the correction", "known_error": "This sort of defect wasn't checked systematically, but donors' levels deeper than 0.1 eV were 0.4 eV from measured ones on average, and anion vacancies' 0.6 eV; formation energies were 0.5 eV off for Schottky and Frenkel pairs, nearly all in halides, and a like calculation of neutral oxygen vacancies was 0.8 eV off."}, "notes": ["The remaining notes are on the crystal's structure and ground state.", "The gap in r²SCAN is typically 20 to 30% too narrow, by our tests."], "caution": "Some of these results are doubtful; see the notes after them.", "values": {"host_band_gap_eV": 3.45, "stable_charges": [2, 1, 0, -1, -2], "transition_levels": [{"charges": "+2/+1", "above_valence_band_eV": 1.69, "below_conduction_band_eV": 1.77}, {"charges": "+1/0", "above_valence_band_eV": 2.0, "below_conduction_band_eV": 1.45}, {"charges": "0/-1", "above_valence_band_eV": 2.88, "below_conduction_band_eV": 0.57}, {"charges": "-1/-2", "above_valence_band_eV": 3.45, "below_conduction_band_eV": 0.0}], "formation_energy_with_fermi_level_at_valence_band_top_eV": {"+2": -0.64, "+1": 1.04, "0": 3.04, "-1": 5.92, "-2": 9.37}, "formation_energy_with_fermi_level_in_mid_gap_eV": 2.77, "growth_for_these_energies": {"favours_the_defect": "most", "chemical_potentials_from_elements_at_0_K_eV": {"Zn": 0.0, "S": -1.96}, "in_equilibrium_with": ["the phases into which the crystal would decompose, in its place", "elemental Zn", "solid ZnS from the Materials Project"]}, "opposite_growth": {"chemical_potentials_from_elements_at_0_K_eV": {"Zn": -1.96, "S": 0.0}, "in_equilibrium_with": ["the phases into which the crystal would decompose, in its place", "elemental S", "solid ZnS from the Materials Project"], "adds_to_formation_energy_eV": 3.93}, "unpaired_electrons": {"+2": 0, "+1": 1, "0": 0, "-1": 1, "-2": 0}, "capture_of_a_carrier": {"charge_before": 2, "captures": "electron", "zero_phonon_line_eV": 1.77, "relaxation_energy_eV": 0.76, "mean_phonon_energy_meV": 25, "huang_rhys_factor": 30.1, "classical_barrier_to_nonradiative_capture_eV": 0.33, "emission_peak_if_radiative_eV": 1.0, "emission_width_at_300_K_eV": 0.49}}, "structure": {"cell": {"a": 3.844, "c": 31.549}, "sites": [["Mg", "1a", 0, 0, 0], ["Mg", "1a", 0, 0, 0.2048], ["Zn", "1a", 0, 0, 0.4055], ["Zn", "1a", 0, 0, 0.6023], ["Zn", "1a", 0, 0, 0.7991], ["Zn", "1b", "1/3", "2/3", 0.1022], ["Zn", "1b", "1/3", "2/3", 0.3071], ["Zn", "1b", "1/3", "2/3", 0.5039], ["Zn", "1b", "1/3", "2/3", 0.7007], ["Zn", "1b", "1/3", "2/3", 0.8974], ["S", "1a", 0, 0, 0.1269], ["S", "1a", 0, 0, 0.3313], ["S", "1a", 0, 0, 0.5281], ["S", "1a", 0, 0, 0.725], ["S", "1a", 0, 0, 0.9221], ["S", "1b", "1/3", "2/3", 0.0283], ["S", "1b", "1/3", "2/3", 0.2331], ["S", "1b", "1/3", "2/3", 0.4297], ["S", "1b", "1/3", "2/3", 0.6266], ["S", "1b", "1/3", "2/3", 0.8233]], "relaxed_in": "r²SCAN", "starting_structure": "a calculated one from the Alexandria database"}, "ground_state": {"method": "r²SCAN", "program": "our DFT code", "energy_above_hull_meV_per_atom": 18, "magnetic_order": "none"}, "notes_on_the_results": {"notes": ["Charges from +2 to −4 were calculated, in a supercell of 180 atoms whose images lie 11.5 Å apart. There, at one mean-value k-point, away from Γ, VASP relaxed 22 defect structures with PBEsol, and then, with r²SCAN, the best at each charge that the defect held. A relaxation stops, often at its first step in the second functional, once it is predicted to gain under 4 meV more in the first or 8 meV in the second, and that gain is counted. One that runs out of steps may have up to 50 meV left. The size correction (after Kumagai and Oba) uses a static permittivity of 8.0 to 8.2 by axis. Of three sites it is on the one that is lowest at a charge of −4, by 0.07 and 0.07 eV in PBEsol. Its other charges were started only there, and on another site its levels may differ. Of the ten sites that S has, only three were calculated.", "Aligned by the mean electrostatic potential, HSE06's valence-band top lies 0.46 eV below r²SCAN's, and its conduction-band bottom 0.18 eV above r²SCAN's, whose gap is 2.81 eV with the supercell's settings. Unless it is said below, a deep level stays put while those edges move, so its depth changes by that edge's shift.", "At a charge of −2, it has 4 Zn at 2.26 to 2.42 Å, where S had 4 Zn at 2.34 Å, and lies 0.4 Å off the site, and one Zn atom has moved 1.0 Å off its site. At a charge of −1, with one unpaired electron and 68% of the atoms' spin on three Zn, it has 4 Zn at 2.33 to 2.47 Å, where S had 4 Zn at 2.34 Å, and lies 0.3 Å off the site, and one Zn atom has moved 1.1 Å off its site. At a charge of 0, it has 4 Zn at 2.39 to 2.51 Å, where S had 4 Zn at 2.34 Å, and lies 0.3 Å off the site, and 2 Zn atoms have moved 0.6 to 0.8 Å off their sites. At a charge of +1, with one unpaired electron and 67% of the atoms' spin on three Zn, it has 4 Zn at 2.45 to 2.88 Å, where S had 4 Zn at 2.34 Å. At a charge of +2, it has 4 Zn at 2.80 to 2.87 Å, where S had 4 Zn at 2.34 Å.", "These energies put the crystal 18 meV per atom above its competing phases of other formulas, which is within the functional's error, so it is taken as level with them, which narrows the chemical potentials' range or fixes them.", "At a charge of +2 the defect can capture an electron from the conduction-band bottom, which frees 1.77 eV. The atoms then move, by 4.5 amu^½ Å in mass-weighted distance, and give 0.76 eV to phonons, so the emission peaks at 1.00 eV. Of that relaxation, 0.04 eV is the correction for the cell's size, mostly for the ions' polarisation beyond it. The motion and its forces are only those within the cell. By the forces that set off that motion, the phonons' mean energy is 25 meV, and so the Huang–Rhys factor is 30. That makes the band 0.33 eV wide at half its height in the cold, and 0.49 eV at 300 K. The two states' parabolas cross 0.33 eV up, which is the classical barrier to capture without light. Any error in HSE06's gap passes into these energies. Stiff modes rule the phonons' mean energy, so the Huang–Rhys factor is a lower bound. In our tests in GaN, this method's emission peaks were 0.15 to 0.9 eV too low.", "That near the conduction-band bottom, and at so high a charge, (−1/−2) may not lie in the gap at all, given the error of the correction for the cell's size.", "With the Fermi level less than 0.32 eV above the valence-band top its energy is below zero, so it would form until it had pushed the Fermi level back.", "The level (−1/−2) lies inside r²SCAN's own conduction band, and would leave the gap if it moved with that edge to HSE06's. Only the nearest neighbours are listed, so longer bonds may be left out. HSE06 often makes so wide a gap too narrow, by a few tenths of an eV or, in the widest, by over 2 eV, so levels may lie further from one edge or both than is given, and one just inside the true gap may be missed. The edges' error also passes into the formation energies of charged states, and of those with a shallow or localised carrier."]}, "run_times": {"this_property": ["Our DFT code, r²SCAN single point (20 atoms, 36 k-points): 17 s on 4 vCPUs (AMD EPYC).", "Our DFT code, HSE06 single point (20 atoms, 36 k-points): 94 s on 16 vCPUs (AMD EPYC).", "Our DFT code, r²SCAN single point with band energies (20 atoms, 64 k-points, bands at 4 k-points): 37 s on 4 vCPUs (AMD EPYC).", "Our DFT code, r²SCAN DFPT Γ-point phonons, permittivity and Born charges with their ground state (20 atoms, 49 k-points, further k-points of its own for the field's response): 2.1 min on 16 vCPUs (AMD EPYC).", "pydefect, finite-size charge corrections, 25 runs: 3 to 5 s each on 4 vCPUs (AMD EPYC), summing to 92 s.", "Its runs, timed or not, include those on the perfect crystal, and any on an element, but not those behind its hull of competing phases."]}}